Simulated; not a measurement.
{"formula": "MgZnSnSe4", "space_group": "I-4", "property": "Seebeck coefficient against doping and temperature", "of": {"carriers": "electrons"}, "method": {"name": "Boltzmann equation at a constant relaxation time, on HSE06's bands with spin–orbit coupling, as our own script fitted them to its levels and r²SCAN's", "program": "The DFT code and BoltzTraP2 26.3.1", "known_error": "In our only tests with gaps over 1 eV in r²SCAN, on three oxides and TiCoSb, whose gaps reach 2.2 eV, it fell short of all 14 measured coefficients, typically by a third."}, "notes": ["BoltzTraP2 interpolated the bands from 121 k-points that symmetry leaves distinct, and misses further points near the edges by about 1 meV.", "Each mass is that of one parabolic band with as many electrons and the same conductivity or Seebeck coefficient.", "The values without an axis are for grains of all orientations side by side.", "While one sign of carrier conducts, the coefficient depends on how the relaxation time changes with energy, and not on its length. The second set of values has scattering in proportion to the density of states, which in doped crystals missed measurements by more, nearly always falling short, and sometimes had the wrong sign.", "Doping only moves the Fermi level in the static crystal's bands, which is crude at 10²¹ per cm³. Phonon drag and polarons are left out, and whether the crystal can be so doped or so heated isn't calculated.", "The remaining notes are on the crystal's structure and ground state.", "The gap in r²SCAN+rVV10 is typically 20 to 30% too narrow, by our tests.", "With spin–orbit coupling a gap in r²SCAN+rVV10 is usually too narrow, so it needn't be nearer the real one than the gap without."], "caution": "Some of these results are doubtful; see the notes after them.", "structure": {"cell": {"a": 5.737, "c": 11.21}, "sites": [["Mg", "2a", 0, 0, 0], ["Zn", "2c", 0, 0.5, 0.25], ["Sn", "2b", 0, 0, 0.5], ["Se", "8g", 0.2352, 0.259, 0.6395]], "relaxed_in": "r²SCAN+rVV10", "starting_structure": "a calculated one from the Alexandria database"}, "values": {"net_doping_per_cm3": [1e+18, 1e+19, 1e+20, 1e+21], "seebeck_coefficient_microvolt_per_K": {"300 K": [-295, -123, -34, null], "600 K": [-388, -201, -78, null], "900 K": [-457, -266, -129, null]}, "seebeck_coefficient_with_scattering_by_density_of_states_microvolt_per_K": {"300 K": [-243, -81, -5, null], "600 K": [-329, -144, -11, null], "900 K": [-383, -191, -32, null]}, "seebeck_coefficient_by_axis_microvolt_per_K": {"a": {"300 K": [-296, -123, -35, null], "600 K": [-390, -202, -81, null], "900 K": [-461, -271, -137, null]}, "c": {"300 K": [-294, -122, -32, null], "600 K": [-386, -198, -69, null], "900 K": [-447, -256, -106, null]}}, "conductivity_over_relaxation_time_1e18_per_ohm_m_s": {"300 K": [0.13, 1.2, 8.6, null], "600 K": [0.11, 1.1, 8.1, null], "900 K": [0.098, 0.94, 7.1, null]}, "conductivity_over_relaxation_time_by_axis_1e18_per_ohm_m_s": {"a": {"300 K": [0.13, 1.3, 9.4, null], "600 K": [0.12, 1.2, 8.9, null], "900 K": [0.11, 1.0, 7.9, null]}, "c": {"300 K": [0.11, 1.0, 7.1, null], "600 K": [0.097, 0.93, 6.6, null], "900 K": [0.082, 0.78, 5.5, null]}}, "fermi_level_above_the_conduction_band_bottom_eV": {"300 K": [-0.02, 0.07, 0.3, null], "600 K": [-0.1, 0.03, 0.28, null], "900 K": [-0.22, -0.02, 0.23, null]}, "conductivity_mass_in_electron_masses": {"300 K": [0.22, 0.24, 0.33, null], "600 K": [0.25, 0.26, 0.35, null], "900 K": [0.29, 0.3, 0.39, null]}, "seebeck_mass_in_electron_masses": {"300 K": [0.21, 0.22, 0.25, null], "600 K": [0.22, 0.23, 0.29, null], "900 K": [0.25, 0.26, 0.36, null]}, "highest_power_factor_over_relaxation_time_1e10_W_per_m_K2_s": {"300 K": 3.8, "600 K": 12, "900 K": 23}, "doping_at_that_power_factor_per_cm3": {"300 K": 4e+20, "600 K": 5e+20, "900 K": 7e+20}, "seebeck_coefficient_at_that_power_factor_microvolt_per_K": {"300 K": -42, "600 K": -72, "900 K": -94}, "with_a_coefficient_of_at_least_100_microvolt_per_K": {"highest_power_factor_over_relaxation_time_1e10_W_per_m_K2_s": {"300 K": 1.8, "600 K": 4.9, "900 K": 21}, "doping_at_that_power_factor_per_cm3": {"300 K": 8e+18, "600 K": 3e+19, "900 K": 5e+20}, "seebeck_coefficient_at_that_power_factor_microvolt_per_K": {"300 K": -137, "600 K": -133, "900 K": -100}}, "gap_of_these_bands_eV": 2.08}, "ground_state": {"method": "r²SCAN+rVV10", "program": "dft", "energy_above_hull_meV_per_atom": 43, "magnetic_order": "none"}, "notes_on_the_results": {"notes": ["The bands are r²SCAN's, corrected by a fit to HSE06's own levels at 52 k-points. Near the edges the fit misses a point that is left out of it by about 2 meV, on average.", "The bands have a gap of 2.08 eV, against a gap of 1.62 eV in r²SCAN with spin–orbit coupling.", "Within 0.3 eV of their bottom, the conduction bands have minima at Γ (one valley).", "A null Seebeck coefficient at one doping is where the Fermi level would lie over 0.5 eV beyond the gap, which wasn't calculated.", "The highest power factor is sought among the dopings of 10¹⁷ to 10²¹ per cm³ that give the coefficient the carriers' own sign, and leave the Fermi level within 0.5 eV of the gap. At 300, 600 and 900 K it is still rising at one of those limits. At 300, 600 and 900 K its coefficient is under 100 μV/K in size, so the carriers' own conduction of heat would leave a poor thermoelectric."]}, "run_times": {"this_property": ["r²SCAN single point, 2 runs (7 atoms): 10 s (4×4×4 k-mesh) and 18 s (200 k-points) on 4 vCPUs (AMD EPYC).", "r²SCAN single point with band energies, 2 runs (7 atoms, 4×4×4 k-mesh): 8 s (bands at 3 k-points) and 16 s (bands at 62 k-points) on 4 vCPUs (AMD EPYC).", "r²SCAN+SOC single point with band energies, 3 runs (7 atoms, 4×4×4 k-mesh): from 19 s (bands at 34 k-points) to 45 s (bands at 92 k-points) on 16 vCPUs (Intel Xeon), summing to 87 s.", "r²SCAN+SOC single point with band energies, 3 runs (7 atoms, 4×4×4 k-mesh): from 20 s (bands at 3 k-points) to 25 s (bands at 5 k-points) on 4 vCPUs (Intel Xeon), summing to 69 s.", "Gaussian-process model of a hybrid's correction to the bands, 3 runs: 1 s each on 4 vCPUs (AMD EPYC), summing to 3 s.", "HSE06+SOC single point with band energies, 2 runs (7 atoms, 16 k-points, light settings): 84 s (bands at 20 k-points) and 2.1 min (bands at 27 k-points) on 16 vCPUs.", "BoltzTraP2, band interpolation and Boltzmann transport (7 atoms, 8 bands, 121 irreducible k-points): 10 s on 4 vCPUs (AMD EPYC).", "BoltzTraP2, band interpolation and search for valleys (7 atoms, 8 bands, 121 irreducible k-points): 9 s on 4 vCPUs (AMD EPYC).", "Together these used 90 vCPU-minutes."]}}